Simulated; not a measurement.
{"material": "HfSe₃ on PtO₂", "family": "stacked monolayers of unlike semiconductors", "design": {"first": "PtO2", "second": "HfSe3"}, "what": "The band offsets of one monolayer on another. The barrier for an electron is the second sheet's conduction edge less the first's, and for a hole the first's valence edge less the second's. Where a sheet's two faces are of different elements, the one named last faces the other sheet. A polar sheet's free structure may be given either way up. No sheet's stability was tested. Structures are Cartesian, in Å.", "method": "The programs are VASP 6.6.1 (our patched build r9) and our DFT code, both without spin polarisation. Each free sheet is relaxed in r²SCAN+rVV10 in VASP, within its structure type, after a rough relaxation in PBEsol. Its band edges against the vacuum are from HSE06 in VASP, plus a shift by spin–orbit coupling. Its r²SCAN edges, which are given for comparison, are also VASP's, without the coupling. The free sheet of PtO₂ has VASP's harder PAW datasets O_h and Pt_sv_GW, in our patched build r10, with cutoffs of 1,100 eV for its relaxation and 800 eV for its bands. For PtO₂, the spin–orbit shift is from r²SCAN in VASP. For HfSe₃, the spin–orbit shift is from r²SCAN in VASP. A slightly strained common cell gives the spacing, the binding and the dipole that joining makes, which is added to the offsets. The cell is fitted to PtO₂ as relaxed with VASP's standard PAW datasets O and Pt, which VASP also uses for the stack. The stack is relaxed in r²SCAN+rVV10 in VASP, with no dipole correction, and then in our DFT code, with a dipole correction, to forces of 0.03 eV/Å. Its binding and dipole are from single points in r²SCAN+rVV10 in our DFT code, with a dipole correction and without spin–orbit coupling. The common cell stands for a twisted or incommensurate stack, on which the spacing and binding depend. The sheets' mixing of states and screening of each other are left out, as are excitons, and an alloy is one ordered cell. The check against measurements used only VASP, with spin–orbit shifts from r²SCAN, so the steps in our DFT code and the harder datasets are untested against measurement.", "check_against_measurements": {"summary": "No barrier for electrons was scored against a measurement in this family. Five between dichalcogenides of Mo, W or Pt were missed by 0.07 eV on average (Baranowski 2017, Li 2021, Catanzaro 2023, Zhao 2024, Zhang 2025). The one that was found for another sheet, from MoS₂ into BN, is converted from two measurements for holes that disagree (Xing 2020, Huberich 2026), and the calculation is 1.3 eV under their mean. The barrier for holes failed its check, mostly through doubtful measurements that it missed by up to 2.8 eV, as from WSe₂ into SnS₂ (Zribi 2019). It was 0.4 to 0.5 eV too small into BN from three dichalcogenides (Ulstrup 2019, Sushko 2020, Magorrian 2022), and 0.4 too large from MoSe₂ into PbI₂ (Xiao 2020). From WS₂ into GaS it is 0.97 eV, against 0.58 for stoichiometric GaS and 0.92 for a sulphur-poor film (Lu 2021). The least change below is a guess from those misses. No binding energy was checked.", "properties": {"barrier for electrons": {"bar": "unchecked", "least_change_taken_as_resolved": "0.6 eV"}}, "failed": {"barrier for holes": "an error in a change of 1.12 eV, against a bar of 0.35 and 1.07 for predicting no change, mostly through three doubtful measurements among nine"}}, "caution": "Some of these results are doubtful; see the notes after them.", "first": {"name": "PtO2", "formula": "PtO2", "structure_type": "octahedra, like CdI₂", "edges_against_the_facing_vacuum_eV": {"r2SCAN": {"valence": -7.298, "conduction": -5.162}, "HSE06": {"valence": -8.283, "conduction": -4.818}, "HSE06_with_spin_orbit_shift": {"valence": -8.257, "conduction": -4.794}}, "edges_in_this_cell's_zone": ["0.32 Å⁻¹ from Γ", "0.78 Å⁻¹ from Γ"], "gap_eV": 3.463, "least_direct_gap_eV": 3.886, "vacuum_rise_from_far_to_facing_side_eV": -0.0, "before_relaxing": {"symbols": ["O", "Pt", "O"], "cell": [[2.8886, 0.0, 0.0], [-1.4443, 2.501601, 0.0], [0.0, 0.0, 16.279529]], "positions": [[-0.0, 1.667734, 7.0], [0.0, 0.0, 8.139765], [1.4443, 0.833867, 9.279529]]}, "relaxed": {"symbols": ["O", "Pt", "O"], "cell": [[3.106927, 0.0, 0.0], [-1.553464, 2.690678, 0.0], [0.0, 0.0, 15.89357]], "positions": [[-0.0, 1.793785, 7.0], [-0.0, 0.0, 7.946785], [1.553464, 0.896893, 8.89357]]}}, "second": {"name": "HfSe3", "formula": "HfSe3", "structure_type": "chains of trigonal prisms, like ZrSe₃", "edges_against_the_facing_vacuum_eV": {"r2SCAN": {"valence": -5.581, "conduction": -4.835}, "HSE06": {"valence": -5.812, "conduction": -4.623}, "HSE06_with_spin_orbit_shift": {"valence": -5.667, "conduction": -4.614}}, "edges_in_this_cell's_zone": ["Γ", "0.60 Å⁻¹ from Γ"], "gap_eV": 1.053, "least_direct_gap_eV": 1.245, "vacuum_rise_from_far_to_facing_side_eV": 0.0, "before_relaxing": {"symbols": ["Se", "Hf", "Se", "Se", "Hf", "Se", "Se", "Se"], "cell": [[3.7495, 0.0, 0.0], [0.0, 5.448172, 0.0], [0.0, 0.0, 20.192354]], "positions": [[2.812125, 4.730988, 7.0], [0.937375, 3.537263, 8.615598], [2.812125, 2.343537, 7.0], [2.812125, 3.537263, 10.597301], [2.812125, 0.813177, 11.576756], [0.937375, 0.813177, 9.595053], [0.937375, 5.067623, 13.192354], [0.937375, 2.006902, 13.192354]]}, "relaxed": {"symbols": ["Se", "Hf", "Se", "Se", "Hf", "Se", "Se", "Se"], "cell": [[3.722391, 0.0, 0.0], [0.0, 5.417273, 0.0], [0.0, 0.0, 20.156427]], "positions": [[2.791793, 4.696473, 7.0], [0.930598, 3.517202, 8.612925], [2.791793, 2.337931, 7.0], [2.791793, 3.517202, 10.576239], [2.791793, 0.808565, 11.543501], [0.930598, 0.808565, 9.580187], [0.930598, 5.046568, 13.156427], [0.930598, 1.987836, 13.156427]]}}, "alignment": "type I, with both carriers lowest in HfSe₃", "barriers_from_first_into_second_eV": {"electron": -0.046, "hole": -2.364}, "stack": {"principal_strains": [[0.0132, -0.007], [0.0106, -0.0096]], "spacing_A": 3.018, "rigid_binding_meV_per_A2": 17.65, "rise_of_second_sheet_by_the_dipole_eV": -0.226, "before_relaxing": {"symbols": ["O", "Pt", "O", "O", "Pt", "O", "O", "Pt", "O", "O", "Pt", "O", "O", "Pt", "O", "O", "Pt", "O", "O", "Pt", "O", "O", "Pt", "O", "O", "Pt", "O", "O", "Pt", "O", "O", "Pt", "O", "O", "Pt", "O", "Se", "Hf", "Se", "Se", "Hf", "Se", "Se", "Se", "Se", "Hf", "Se", "Se", "Hf", "Se", "Se", "Se", "Se", "Hf", "Se", "Se", "Hf", "Se", "Se", "Se", "Se", "Hf", "Se", "Se", "Hf", "Se", "Se", "Se", "Se", "Hf", "Se", "Se", "Hf", "Se", "Se", "Se"], "cell": [[9.279659, 0.0, 0.0], [-3.239998, 10.875862, 0.0], [0.0, 0.0, 25.040778]], "positions": [[4.554209, 6.344253, 7.0], [4.529746, 8.156896, 7.948176], [2.995368, 7.250574, 8.896351], [6.137514, 3.625288, 7.0], [6.113051, 5.437931, 7.948176], [4.578672, 4.531609, 8.896351], [7.720818, 0.906322, 7.0], [7.696355, 2.718965, 7.948176], [6.161977, 1.812643, 8.896351], [1.46099, 6.344253, 7.0], [1.436527, 8.156896, 7.948176], [-0.097852, 7.250574, 8.896351], [3.044294, 3.625288, 7.0], [3.019831, 5.437931, 7.948176], [1.485453, 4.531609, 8.896351], [4.627598, 0.906322, 7.0], [4.603135, 2.718965, 7.948176], [3.068757, 1.812643, 8.896351], [2.970905, 9.063218, 7.0], [6.18644, 0.0, 7.948176], [1.412064, 9.969539, 8.896351], [-1.63223, 6.344253, 7.0], [-1.656693, 8.156896, 7.948176], [6.088588, 7.250574, 8.896351], [-0.048926, 3.625288, 7.0], [-0.073389, 5.437931, 7.948176], [7.671892, 4.531609, 8.896351], [1.534378, 0.906322, 7.0], [1.509915, 2.718965, 7.948176], [-0.024463, 1.812643, 8.896351], [-0.122315, 9.063218, 7.0], [3.09322, 0.0, 7.948176], [-1.681156, 9.969539, 8.896351], [6.064125, 9.063218, 7.0], [0.0, 0.0, 7.948176], [4.505283, 9.969539, 8.896351], [3.720448, 3.467804, 18.040778], [4.566244, 5.502405, 16.427853], [2.348178, 5.361833, 18.040778], [3.034313, 4.414819, 14.464539], [1.458347, 6.589992, 13.497277], [2.990279, 7.677577, 15.460591], [5.456075, 4.274246, 11.884351], [3.676414, 6.730563, 11.884351], [3.632381, 9.993321, 18.040778], [7.718175, 1.15206, 16.427853], [5.500109, 1.011489, 18.040778], [2.946246, 10.940336, 14.464539], [4.610278, 2.239647, 13.497277], [6.14221, 3.327233, 15.460591], [5.368008, 10.799763, 11.884351], [6.828345, 2.380218, 11.884351], [0.656583, 1.292632, 18.040778], [1.50238, 3.327232, 16.427853], [8.563973, 3.186661, 18.040778], [-0.029552, 2.239646, 14.464539], [7.674142, 4.414819, 13.497277], [-0.073586, 5.502405, 15.460591], [2.392211, 2.099074, 11.884351], [0.612549, 4.555391, 11.884351], [0.568517, 7.818149, 18.040778], [1.414313, 9.852749, 16.427853], [-0.803753, 9.712178, 18.040778], [-0.117618, 8.765163, 14.464539], [-1.693584, 10.940336, 13.497277], [3.078345, 1.15206, 15.460591], [2.304144, 8.624591, 11.884351], [3.76448, 0.205046, 11.884351], [6.784312, 5.642977, 18.040778], [-1.649551, 7.677577, 16.427853], [5.412042, 7.537005, 18.040778], [6.098177, 6.589991, 14.464539], [4.522211, 8.765164, 13.497277], [6.054143, 9.85275, 15.460591], [-0.75972, 6.449419, 11.884351], [6.740278, 8.905735, 11.884351]]}, "relaxed": {"symbols": ["O", "Pt", "O", "O", "Pt", "O", "O", "Pt", "O", "O", "Pt", "O", "O", "Pt", "O", "O", "Pt", "O", "O", "Pt", "O", "O", "Pt", "O", "O", "Pt", "O", "O", "Pt", "O", "O", "Pt", "O", "O", "Pt", "O", "Se", "Hf", "Se", "Se", "Hf", "Se", "Se", "Se", "Se", "Hf", "Se", "Se", "Hf", "Se", "Se", "Se", "Se", "Hf", "Se", "Se", "Hf", "Se", "Se", "Se", "Se", "Hf", "Se", "Se", "Hf", "Se", "Se", "Se", "Se", "Hf", "Se", "Se", "Hf", "Se", "Se", "Se"], "cell": [[9.279659, 0.0, 0.0], [-3.239998, 10.875862, 0.0], [0.0, 0.0, 25.108621]], "positions": [[4.571967, 6.325219, 7.032531], [4.527095, 8.126455, 7.980327], [2.976538, 7.206288, 8.893731], [6.152635, 3.60748, 7.043216], [6.109699, 5.409061, 7.990098], [4.554114, 4.489372, 8.902901], [7.731268, 0.88984, 7.053066], [7.692437, 2.691061, 7.997096], [6.138172, 1.770158, 8.916984], [1.453739, 6.318266, 7.022544], [1.43285, 8.125908, 7.957726], [-0.095524, 7.218217, 8.916997], [3.044363, 3.598487, 7.019917], [3.016043, 5.406489, 7.952785], [1.486642, 4.496522, 8.904958], [4.63643, 0.880483, 7.024289], [4.599636, 2.687307, 7.961054], [3.063814, 1.773878, 8.898386], [2.984551, 9.04316, 7.027186], [6.183041, -0.03194, 7.9745], [1.399431, 9.925947, 8.901025], [-1.63048, 6.327777, 7.056418], [-1.660784, 8.129662, 7.996217], [6.072331, 7.210659, 8.936452], [-0.052356, 3.604639, 7.051127], [-0.077594, 5.40962, 7.986008], [7.661181, 4.496143, 8.939163], [1.527333, 0.883697, 7.042652], [1.5058, 2.689262, 7.976089], [-0.030229, 1.780136, 8.937246], [-0.130562, 9.039223, 7.035181], [3.089665, -0.030426, 7.967268], [-1.682567, 9.940183, 8.928674], [6.072013, 9.046723, 7.056504], [-0.004123, -0.027238, 7.998197], [4.485904, 9.925784, 8.927834], [3.719501, 3.479366, 18.08848], [4.566791, 5.530615, 16.48427], [2.355173, 5.403028, 18.091483], [3.037022, 4.442214, 14.52236], [1.458068, 6.618438, 13.532686], [2.992032, 7.70615, 15.493174], [5.478405, 4.308453, 11.930171], [3.682613, 6.729201, 11.950296], [3.631808, 10.002216, 18.083194], [7.721606, 1.176406, 16.480171], [5.509584, 1.050835, 18.084786], [6.188634, 0.089141, 14.515746], [4.616618, 2.26599, 13.534527], [6.139258, 3.35046, 15.503289], [5.3883, 10.851151, 11.928618], [6.849938, 2.392421, 11.959161], [0.654983, 1.302522, 18.088213], [1.507525, 3.35312, 16.484552], [-0.708241, 3.225851, 18.086317], [-0.023216, 2.266281, 14.526735], [7.676525, 4.442249, 13.555391], [-0.064138, 5.533595, 15.502754], [2.388588, 2.153027, 11.95831], [0.594791, 4.570862, 11.935881], [0.566339, 7.831568, 18.083464], [1.417961, 9.879483, 16.478078], [-0.795715, 9.755991, 18.083382], [-0.113223, 8.793585, 14.515141], [1.552077, 0.088709, 13.533449], [3.083648, 1.177074, 15.494329], [2.320682, 8.654043, 11.903669], [3.757996, 0.2338, 11.905029], [6.783397, 5.656124, 18.083594], [-1.646445, 7.706355, 16.479611], [5.420548, 7.579738, 18.089357], [6.098098, 6.616845, 14.525233], [4.523966, 8.793196, 13.531437], [6.05712, 9.878537, 15.491846], [-0.773671, 6.489959, 11.954634], [-2.553177, 8.90994, 11.923652]]}}, "notes_on_the_results": {"warnings": ["One barrier is too near zero for this method to settle the type of alignment."]}, "run_times": ["relaxation in r²SCAN+rVV10, in our DFT code (76 atoms): 693 s on 8 vCPUs (Intel Xeon).", "single point in r²SCAN+rVV10, in our DFT code, 3 runs (36 to 76 atoms): 37 to 150 s each on 8 vCPUs (AMD EPYC, Intel Xeon)."]}